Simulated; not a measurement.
{"formula": "Ca5(PO4)3F", "space_group": "P6_3/m", "property": "relaxed structure and ground state", "method": {"name": "RPBE", "program": "dft", "in_general": "The crystal is relaxed with density functional theory in a plane-wave PAW code, using RPBE, a GGA functional, with spin. DFT starts from a learned potential's guess (PET-MAD or PET-OMat) where that lies near the starting structure, and from the starting structure too where the guess goes far. A few collinear magnetic orders are tried wherever a moment survives, and the relaxation keeps the starting symmetry unless such an order lowers it. All this is at 0 K, for perfectly ordered crystals, without zero-point energy, spin–orbit coupling, a Hubbard U or long-range dispersion forces."}, "values": {"volume_Å3_per_atom": 13.48, "density_g_per_cm3": 2.96, "formation_energy_eV_per_atom": -2.823, "band_gap_eV": 5.52, "least_direct_gap_eV": 5.56, "magnetic_order": "none"}, "structure": {"cell": {"a": 9.679, "c": 6.979}, "sites": [["Ca", "4f", "1/3", "2/3", 0.0015], ["Ca", "6h", -0.0054, 0.243, 0.25], ["P", "6h", 0.399, 0.3709, 0.25], ["O", "6h", 0.155, 0.6659, 0.25], ["O", "6h", 0.537, 0.1236, 0.25], ["O", "12i", 0.0807, 0.3403, 0.5703], ["F", "2a", 0, 0, 0.25]], "relaxed_in": "RPBE", "starting_structure": "a measured one from the Crystallography Open Database", "before_relaxation": {"space_group": "P6_3/m", "cell": {"a": 9.372, "c": 6.883}, "sites": [["Ca", "4f", "1/3", "2/3", 0.0011], ["Ca", "6h", 0.0071, 0.249, 0.25], ["P", "6h", 0.3984, 0.369, 0.25], ["O", "6h", 0.1575, 0.6731, 0.25], ["O", "6h", 0.5335, 0.1211, 0.25], ["O", "12i", 0.084, 0.3411, 0.5708], ["F", "2a", 0, 0, 0.25]]}}, "measured": ["Measured at an unlisted temperature: a = 9.372 Å and c = 6.883 Å (source paper unknown; COD 2104755). The relaxed volume is 8.2% larger. In the measured cell, the relaxed fractional coordinates put every atom within 0.11 Å of its measured place."], "notes_on_the_results": {"notes": ["Relaxed Ca₅(PO₄)₃F: space group P6_3/m, 42 atoms in the primitive cell, 13.48 Å³ per atom, 2.96 g/cm³", "Neighbours: Ca1 has 9 O (3 at 2.44, 3 at 2.50 and 3 at 2.91 Å). Ca2 has 1 F at 2.38 Å and 6 O (5 at 2.41 to 2.50 and 1 at 2.94 Å) [distorted CaFO₆ pentagonal bipyramid; 3 more O at 3.50 to 3.58 Å]. P has 4 O (3 at 1.56 and 1 at 1.57 Å). O1 and O3 have 1 P at 1.56 Å and 3 Ca (2 at 2.41 to 2.50 and 1 at 2.91 to 2.94 Å). O2 has 1 P at 1.57 Å and 3 Ca (1 at 2.43 and 2 at 2.50 Å). F has 3 Ca at 2.38 Å. The shortest Ca–P distance is 3.08 Å and Ca–Ca 3.47 Å.", "Formation energy: −2.823 eV per atom, from fcc Ca (space group Fm-3m), black P (space group Cmce; measured enthalpies start from red P or else from white P, which lies higher), O₂ molecules and F₂ molecules.", "Magnetism: no moments survive from a start with parallel spins.", "Band gap (RPBE): 5.52 eV, indirect, from a point near k = (0.2, 0.13, 0) to Γ. At their nearest, the two edges' k-points lie 0.22 Å⁻¹ apart. The least direct gap is 5.56 eV, at Γ. Here k is in the reciprocal axes of the conventional cell."]}, "run_times": {"this_calculation": ["The learned potential PET-MAD, first guess at the structure, which DFT may not use (42 atoms): 18 s on 4 vCPUs (Intel Xeon).", "RPBE single point (42 atoms, 36 k-points, spin-polarised): 41 s on 4 vCPUs (Intel Xeon).", "RPBE single point (42 atoms, 96 k-points): 8 s on 16 vCPUs (AMD EPYC).", "RPBE relaxation (42 atoms, 36 k-points, 7 steps): 12 s on 16 vCPUs (AMD EPYC).", "RPBE single point with band energies, 2 runs (42 atoms, 36 k-points): 15 s (bands at 17 k-points) and 22 s (bands at 49 k-points) on 16 vCPUs (AMD EPYC).", "Together these used 19 vCPU-minutes."]}}